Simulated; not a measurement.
{"formula": "Ca3ZnO4", "space_group": "P4/mmm", "property": "effective masses", "method": {"name": "r²SCAN without spin–orbit coupling or phonons, as the bare bands' conductivity masses, averaged over each edge's carriers at 300 K", "program": "The DFT code and BoltzTraP2 26.3.1", "known_error": "In our tests against HSE06 with spin–orbit coupling, r²SCAN's mean masses were 8% off for the electrons of 12 semiconductors and 13% off for the holes of nine, which were mostly too light."}, "notes": ["A carrier's mass is the harmonic mean over directions.", "The distance to the next band is the least at one k-point, among the states within 0.1 eV of the edge.", "Coordinates of k are in the reciprocal axes of the conventional cell.", "The remaining notes are on the crystal's structure and ground state.", "The gap in r²SCAN is typically 20 to 30% too narrow, by our tests."], "values": {"electron_mass_mₑ": 0.43, "electron_masses_by_direction_mₑ": {"in the ab plane": 0.44, "along c": 0.4}, "electron_density_of_states_mass_mₑ": 0.42, "effective_density_of_conduction_states_at_300_K_per_cm3": 6.8e+18, "conduction_bottom_at": "Γ", "distance_to_the_next_conduction_band_eV": 1.13, "hole_mass_mₑ": 1.5, "hole_masses_by_direction_mₑ": {"in the ab plane": 1.5, "along c": 1.6}, "hole_density_of_states_mass_mₑ": 6.6, "effective_density_of_valence_states_at_300_K_per_cm3": 4.3e+20, "valence_top_at": "near k = (0.22, 0.21, 0.5)", "distance_to_the_next_valence_band_eV": 0.02}, "structure": {"cell": {"a": 3.335, "c": 9.232}, "sites": [["Ca", "1a", 0, 0, 0], ["Ca", "2h", 0.5, 0.5, 0.263], ["Zn", "1b", 0, 0, 0.5], ["O", "1c", 0.5, 0.5, 0], ["O", "1d", 0.5, 0.5, 0.5], ["O", "2g", 0, 0, 0.2666]], "relaxed_in": "r²SCAN", "starting_structure": "a calculated one from the Alexandria database"}, "ground_state": {"method": "r²SCAN", "program": "dft", "energy_above_hull_meV_per_atom": 84, "magnetic_order": "none"}, "run_times": {"this_property": ["r²SCAN single point with band energies, 5 runs (8 atoms, 100 k-points): from 4 s (bands at 1 k-point) to 11 s (bands at 277 k-points) on 4 vCPUs (AMD EPYC), summing to 37 s.", "r²SCAN single point with band energies, 2 runs (8 atoms, 100 k-points, bands at 320 k-points): 5 to 8 s each on 16 vCPUs (AMD EPYC).", "BoltzTraP2, band interpolation and Boltzmann transport (8 atoms, 6 bands, 622 irreducible k-points): 24 s on 4 vCPUs (Intel Xeon).", "Together these used 7.5 vCPU-minutes."]}}